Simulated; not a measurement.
{"step": "N(CH3)2* → CH3N* + CH3*", "face": "D0₂₃-ZrAl₃(110)", "about": "Part of a network of reactions for the thermal atomic layer deposition of ZrAl3 on itself. The slab was cut from the crystal at rev-vdW-DF2's lattice (a = 4.007, c = 17.296 Å), and is 8.6 Å thick, with its lowest 57% of atoms held and Al outermost. In rev-vdW-DF2 it had the lowest surface energy of 26 endings of 5 low-index faces that aren't polar, each in its smallest cell, at chemical potentials midway between those of the film's equilibria with its two neighbouring solids. In rev-vdW-DF2's tests of this slab with Cl, CO and an adatom, a finer k-mesh than the energies' moved an energy of adsorption by up to 0.03 eV (1.9%), a wider cell (where the site was the same) by 0.01 eV (0.7%), and more held layers by 0.05 eV (3.6%), where the percentages are of those energies' mean size. The film is taken to be this form of the crystal, though it may grow in another, or be amorphous.", "method": "Plane-wave PAW DFT in our DFT code. rev-vdW-DF2 made the structures and vibrations, from starts that learned potentials proposed, and r²SCAN+rVV10, optB88-vdW and RPBE are single points on those structures. optB88-vdW is close kin to rev-vdW-DF2, so their agreement shows little, and RPBE has no dispersion, so it binds large fragments too weakly. A star marks what is adsorbed. Each fragment is alone in its cell on a clean face, where a film that grows is crowded and rough. Energies are electronic, with no zero-point energy unless they say so. The slab is Al66Zr18, with its lowest 48 atoms held, in a cell of 1.47 nm² by 25 Å, with a dipole correction. Its k-mesh is 2×2 shifted for structures and 3×3 shifted for energies, which are extrapolated from a Gaussian smearing of 0.2 eV. Each energy had a search for lower electronic states. rev-vdW-DF2's also tested for a magnet, and the other methods have spin only where it found one. Wavenumbers are with the slab held still, so by the reduced mass the stretch of a bond to one of its atoms is too low, by up to about half where that atom is much the lighter. Reactants and products are each at their lowest found, and apart, from runs that aren't among those timed here. Atoms count as bonded within 1.22 times the sum of their covalent radii plus 0.1 Å, and hollows of different stacking aren't told apart.", "search": "The learned potential PET-MAD began 18 scans and 40 guesses with the bonds half made, and refined the lowest, which it also tried at 24 other places. Another learned potential climbed from 32 copies of the lowest tops. DFT tried 4 of the lowest paths, and a lower one may exist. Moves between sites and conformers are taken to be faster than the step. One calculator jumped between all these structures, which is the likely cause of any warning on its trajectory's energy.", "known_errors": ["Against 15 barriers of small molecules on Ru, Rh, Ir and NiAl, derived from measurements (three are those of functionals that match molecular beams, one of them RPBE), the mean absolute error was 0.41 eV (46% of the mean size) in rev-vdW-DF2, 0.50 (55%) in r²SCAN+rVV10, 0.35 (39%) in optB88-vdW and 0.16 (18%) in RPBE. On average rev-vdW-DF2 put the 7 from the gas 0.56 eV (77%) too low, the 5 splittings on the surface 0.29 eV (31%) too low and the 3 recombinations 0.28 eV (22%) too high. In rev-vdW-DF2, 29 differences between them of over 0.2 eV (0.87 on average) were 58% off, and 86% had the right sign. So rev-vdW-DF2 missed our pass mark (0.2 eV and 25%, with differences under 50% off and 85% right in sign). RPBE met it. Trends between faces are barely tested. No measured case had a halogen, a precursor or a large ligand, or was on Mo or a silicide.", "A random 162 steps were searched again on PET-MAD alone, about three times as hard and from another seed. In rev-vdW-DF2 its top was over 0.1 eV lower (about 14% of a typical barrier) in 24, and that much higher in 11. Only 10 of the lower ones were converged saddles that lead to the products, and those were at most 0.5 eV lower.", "As a test of the program alone, VASP made r²SCAN+rVV10 single points on the same structures for 1099 steps of smaller fragments without spin. Its barriers differed from our DFT code's by a mean 0.004 eV (0.6% of their mean size), and by at most 0.03."], "outcome": "The top is a saddle that was converged on DFT's forces, with a negative curvature along its mode. DFT relaxations from its two sides gave the structures before and after it. Those could stop at 0.05 eV/Å, so either may be a shelf and no true minimum.", "top_above_the_reactants_eV": {"rev-vdW-DF2": 2.13, "r²SCAN+rVV10": 2.31, "optB88-vdW": 2.08, "RPBE": 2.15, "range": "0.23 eV, 11% of their mean size (0.23 eV without RPBE)"}, "reaction_energy_eV": {"rev-vdW-DF2": -0.1, "r²SCAN+rVV10": -0.07, "optB88-vdW": -0.21, "RPBE": -0.07, "range": "0.14 eV, 124% of their mean size (0.14 eV without RPBE)", "signs": "agree"}, "rates": {"about": "By transition-state theory, at kT/h over the highest in free energy of the top and the two sides, with no tunnelling, diffusion or count of equivalent paths. Where two fragments meet, a constant is per site, and is to be multiplied by both coverages. The adsorbate's atoms vibrate harmonically on a rigid slab, with imaginary modes and those under 50 cm⁻¹ raised to that, which understates the entropy of what is loosely bound.", "°C": [200, 300, 400], "forward": {"rev-vdW-DF2_zero_point_change_to_the_top_eV": -0.16, "rev-vdW-DF2_prefactor_over_the_top_at_300_°C_per_s": "7.2e+13", "log10_rate_constant_per_s": {"rev-vdW-DF2": [-7.3, -3.5, -0.8], "r²SCAN+rVV10": [-9.1, -5.0, -2.1], "optB88-vdW": [-6.7, -3.0, -0.4], "RPBE": [-7.4, -3.6, -0.9], "range": [2.4, 2.0, 1.7], "range_without_RPBE": [2.4, 2.0, 1.7]}}, "backward": {"rev-vdW-DF2_zero_point_change_to_the_top_eV": -0.03, "rev-vdW-DF2_prefactor_over_the_top_at_300_°C_per_s": "6.1e+12", "log10_rate_constant_per_s": {"rev-vdW-DF2": [-10.7, -6.6, -3.7], "r²SCAN+rVV10": [-12.3, -7.9, -4.8], "optB88-vdW": [-11.3, -7.0, -4.1], "RPBE": [-10.6, -6.5, -3.6], "range": [1.7, 1.4, 1.2], "range_without_RPBE": [1.6, 1.3, 1.1]}}}, "in_rev-vdW-DF2": {"apart": {"N(CH3)2*": "N to 2 Al", "CH3*": "C to 1 Al", "CH3N*": "N to 2 Al and 1 Zr"}, "along_the_path": {"before": {"eV_against_the_top_on_the_structures_mesh": -2.11, "parting_N5–C6_Å": 1.49, "bonded": "N to 2 Al"}, "top": {"eV_against_the_top_on_the_structures_mesh": 0.0, "parting_N5–C6_Å": 2.25, "bonded": "N to 2 Al; C to 1 Al"}, "after": {"eV_against_the_top_on_the_structures_mesh": -1.96, "parting_N5–C6_Å": 3.16, "bonded": "N to 3 Al; C to 1 Al"}}, "at_the_top": {"bonds_to_the_slab_Å": {"N5–Al(s)": [1.88, 1.89], "C6–Al(s)": [2.45]}, "own_bonds_Å": {"C1–H2": 1.11, "C1–H3": 1.1, "C1–H4": 1.1, "C1–N5": 1.46, "C6–H7": 1.09, "C6–H8": 1.1, "C6–H9": 1.09}, "bader_charge_e": -1.42, "bader_charges_e": {"C1": 0.32, "H2": 0.0, "H3": 0.0, "H4": 0.0, "N5": -1.59, "C6": -0.23, "H7": 0.02, "H8": 0.02, "H9": 0.03}, "work_function_eV": {"clean": 4.21, "with_it": 3.98}, "largest_move_of_a_slab_atom_Å": 0.2, "wavenumbers_cm-1": "467i 61 108 130 160 170 214 273 347 491 561 649 992 1007 1076 1109 1347 1376 1379 1413 1437 2862 2932 2957 2970 3092 3132", "structure_Å": "C1 0.00 0.00 2.16; H2 -0.89 0.49 1.73; H3 0.62 0.79 2.63; H4 -0.36 -0.68 2.96; N5 0.74 -0.72 1.12; C6 2.64 -1.15 2.25; H7 2.98 -2.10 1.82; H8 3.44 -0.42 2.40; H9 1.98 -1.26 3.11; Al(s) 0.03 -2.11 0.07; Al(s) 2.17 0.04 0.16"}}, "run_times": ["a search for a fragment's poses with the learned potential PET-MAD (93 atoms): 699 s on 16 vCPUs (Intel Xeon).", "a search for a step's saddles with the learned potential PET-MAD (93 atoms): 1,220 s on 16 vCPUs (Intel Xeon).", "rev-vdW-DF2 search for a saddle and its ends in our DFT code, with the learned potential PET-MAD choosing the steps, 2 runs (93 atoms): 500 to 883 s each on 16 vCPUs (AMD EPYC).", "rev-vdW-DF2 relaxation of a slab in our DFT code (84 atoms): 34 s on 16 vCPUs (Intel Xeon).", "rev-vdW-DF2 single point on a slab in our DFT code, with a search for lower electronic states, 3 runs (84 to 93 atoms): 63 to 416 s each on 16 vCPUs (AMD EPYC, Intel Xeon).", "r²SCAN+rVV10 single point on a slab in our DFT code, with a search for lower electronic states, 2 runs (84 to 93 atoms): 99 to 173 s each on 16 vCPUs (AMD EPYC).", "optB88-vdW single point on a slab in our DFT code, with a search for lower electronic states, 2 runs (84 to 93 atoms): 45 to 56 s each on 16 vCPUs (AMD EPYC).", "RPBE single point on a slab in our DFT code, with a search for lower electronic states, 2 runs (84 to 93 atoms): 31 s each on 16 vCPUs (AMD EPYC).", "searches for saddles and their ends with a learned potential, and not DFT (93 atoms): 35 s on one shared H100.", "rev-vdW-DF2 force constants of an adsorbate by finite differences in our DFT code, 2 runs (93 atoms): 322 to 523 s each on 16 vCPUs (AMD EPYC)."]}